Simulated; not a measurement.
{"formula": "SrCa5S6", "space_group": "C2/m", "property": "point defect", "of": {"defect": "Ca vacancy", "site": ["Ca", "4g", 0, 0.3331, 0]}, "method": {"name": "r²SCAN supercell at one k-point, searched from several starting structures in PBEsol, corrected for its size, and set against HSE06's band edges", "program": "VASP 6.6.1, with our DFT code for the band edges and the permittivity, and pydefect 0.10.1 for the correction", "known_error": "This sort of defect wasn't checked systematically, but donors' levels deeper than 0.1 eV were 0.4 eV from measured ones on average, and anion vacancies' 0.6 eV, and localised holes were up to 0.8 eV too deep; formation energies were 0.5 eV off for Schottky and Frenkel pairs, nearly all in halides, and a like calculation of neutral oxygen vacancies was 0.8 eV off."}, "notes": ["Charges from +4 to −2 were calculated, in a supercell of 48 atoms whose images lie 10.8 Å apart. There, at one mean-value k-point, away from Γ, VASP relaxed 45 defect structures with PBEsol, and then, with r²SCAN, the best at each charge that the defect held. A relaxation stops, often at its first step in the second functional, once it is predicted to gain under 4 meV more in the first or 8 meV in the second, and that gain is counted. One that runs out of steps may have up to 50 meV left. The size correction (after Kumagai and Oba) uses a static permittivity of 11.0. Of three sites it is on the one that is lowest at a charge of −2, by 0.13 and 0.13 eV in PBEsol. Its other charges were started only there, and on another site its levels may differ.", "At a charge of 0 or above, the vacancy's holes can bond the anions around it in many ways. So further starting structures brought those anions together, or moved one towards the empty site. The most promising new structures, if any, were also relaxed in r²SCAN, and count where it finds them clearly lower. A still lower one isn't ruled out.", "The remaining notes are on the crystal's structure and ground state.", "The gap in r²SCAN is typically 20 to 30% too narrow, by our tests."], "caution": "Some of these results are doubtful; see the notes after them.", "structure": {"cell": {"a": 7.053, "b": 12.215, "c": 7.05, "beta": 109.49}, "sites": [["Sr", "2a", 0, 0, 0], ["Ca", "2d", 0, 0.5, 0.5], ["Ca", "4g", 0, 0.3331, 0], ["Ca", "4h", 0, 0.1664, 0.5], ["S", "4i", 0.2561, 0, 0.7447], ["S", "8j", 0.2446, 0.3294, 0.746]], "relaxed_in": "r²SCAN", "starting_structure": "a calculated one from the Alexandria database"}, "values": {"host_band_gap_eV": 3.42, "stable_charges": [2, -1, -2], "transition_levels": [{"charges": "+2/-1", "above_valence_band_eV": 0.65, "below_conduction_band_eV": 2.78}, {"charges": "-1/-2", "above_valence_band_eV": 0.85, "below_conduction_band_eV": 2.58, "kind": "hole localised at the defect"}], "formation_energy_with_fermi_level_at_valence_band_top_eV": {"+4": 1.99, "+3": 1.89, "+2": 1.64, "0": 3.21, "-1": 3.58, "-2": 4.43}, "formation_energy_with_fermi_level_in_mid_gap_eV": 1.0, "growth_for_these_energies": {"favours_the_defect": "most", "chemical_potentials_from_elements_at_0_K_eV": {"Ca": -4.92}, "in_equilibrium_with": ["the phases into which the crystal would decompose, in its place", "elemental S", "solid CaS from the Materials Project"]}, "opposite_growth": {"chemical_potentials_from_elements_at_0_K_eV": {"Ca": 0.0}, "in_equilibrium_with": ["the phases into which the crystal would decompose, in its place", "elemental Ca"], "adds_to_formation_energy_eV": 4.92}, "unpaired_electrons": {"+2": 0, "-1": 1, "-2": 0}, "capture_of_a_carrier": {"charge_before": -1, "captures": "electron", "zero_phonon_line_eV": 2.58, "relaxation_energy_eV": 0.49, "mean_phonon_energy_meV": 30, "huang_rhys_factor": 16.7, "classical_barrier_to_nonradiative_capture_eV": 2.2, "emission_peak_if_radiative_eV": 2.08, "emission_width_at_300_K_eV": 0.4}}, "ground_state": {"method": "r²SCAN", "program": "our DFT code", "energy_above_hull_meV_per_atom": 10, "magnetic_order": "none"}, "notes_on_the_results": {"notes": ["Aligned by the mean electrostatic potential, HSE06's valence-band top lies 0.40 eV below r²SCAN's, and its conduction-band bottom 0.20 eV above r²SCAN's, whose gap is 2.82 eV with the supercell's settings. Unless it is said below, a deep level stays put while those edges move, so its depth changes by that edge's shift.", "The level (+2/−1) takes more than one electron at once (negative U), and there the charge +1 lies at most 1.30 eV higher (as −1 with free holes) and 0 lies 0.28 eV higher. At the level (−1/−2) the hole is localised on a single S (one with 4 Ca and 1 Sr neighbours). Its energy is taken from the orbital that it empties, in the distorted cell with that orbital filled, since r²SCAN would spread it out, and moves with the valence-band top from r²SCAN to HSE06.", "At a charge of −2, its 6 nearest S (at first 2.87 Å away) move about 0.15 Å outwards. At a charge of +2, one S atom nearby moves 2.5 Å, into the empty site, and then has 2 S at 2.11 Å. At a charge of −1 the defect has the localised hole. 67% of its orbital is on one S. The S's 4 bonds to Ca, of 2.76 to 2.85 Å, lengthen by between 0.08 and 0.19 Å, and its bond to Sr, of 2.90 Å, lengthens by 0.11 Å.", "At a charge of 0 it or the atoms near it can rearrange, but the best such structure that was found misses being stable by 0.28 eV where it comes nearest: one S atom nearby moves 1.2 Å towards the site, and then has 1 S at 2.13 Å, while one other S atom moves 0.8 Å towards the site.", "These energies put the crystal 10 meV per atom above its competing phases of other formulas, which is within the functional's error, so it is taken as level with them, which narrows the chemical potentials' range or fixes them.", "At a charge of −1 the defect can capture an electron from the conduction-band bottom, which frees 2.58 eV. The atoms then move, by 1.8 amu^½ Å in mass-weighted distance, and give 0.49 eV to phonons, so the emission peaks at 2.08 eV. Of that relaxation, 0.20 eV is the correction for the cell's size, mostly for the ions' polarisation beyond it. The motion and its forces are only those within the cell. By the forces that set off that motion, the phonons' mean energy is 30 meV, and so the Huang–Rhys factor is 17. That makes the band 0.28 eV wide at half its height in the cold, and 0.40 eV at 300 K. The two states' parabolas cross 2.2 eV up, which is the classical barrier to capture without light. Any error in HSE06's gap passes into these energies. Stiff modes rule the phonons' mean energy, so the Huang–Rhys factor is a lower bound. In our tests in GaN, this method's emission peaks were 0.15 to 0.9 eV too low.", "With the Fermi level less than 1.21 eV below the conduction-band bottom its energy is below zero, so it would form until it had pushed the Fermi level back.", "The size correction reaches 2.1 eV, so the energy at a charge of +4 is less sure. Only the nearest neighbours are listed, so longer bonds may be left out. HSE06 often makes so wide a gap too narrow, by a few tenths of an eV or, in the widest, by over 2 eV, so levels may lie further from one edge or both than is given, and one just inside the true gap may be missed. The edges' error also passes into the formation energies of charged states, and of those with a shallow or localised carrier."]}, "run_times": {"this_property": ["Our DFT code, r²SCAN single point (12 atoms, 36 k-points): 7 s on 4 vCPUs (AMD EPYC).", "Our DFT code, HSE06 single point with band energies (12 atoms, 36 k-points, bands at 1 k-point): 30 s on 16 vCPUs (AMD EPYC).", "Our DFT code, r²SCAN single point with band energies (12 atoms, 4×4×4 k-mesh, bands at 4 k-points): 8 s on 4 vCPUs (AMD EPYC).", "Our DFT code, r²SCAN DFPT Γ-point phonons, permittivity and Born charges with their ground state (12 atoms, 36 k-points, further k-points of its own for the field's response): 26 s on 16 vCPUs (AMD EPYC).", "pydefect, finite-size charge corrections, 42 runs: 1 to 4 s each on 4 vCPUs (AMD EPYC), summing to 1.7 min.", "Its runs, timed or not, include those on the perfect crystal, and any on an element, but not those behind its hull of competing phases."]}}